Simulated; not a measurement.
{"formula": "CaGaAl", "space_group": "P-6m2", "property": "optical response and colour of a metal", "method": {"name": "r²SCAN", "program": "dft", "known_error": "In our tests on 21 metals, its reflectance near 633 nm missed the measured one by 4 percentage points in the median, but by 19 to 28 in copper, TiN and AuAl₂, and in an earlier test by 38 in VN."}, "notes": ["The spectrum is that of independent particles, without local fields or spin–orbit coupling. The free electrons' damping isn't calculated, but taken as 0.1 eV. The transitions between bands are smeared by 0.1 eV, and their lifetimes, which would smooth peaks and dips, are left out.", "A reflectance is a flat surface's at normal incidence, and the colour is that of its mirror reflection in daylight. They and ε are means over polarisations. The film is free-standing and has that mean ε, and the sunlight is AM1.5G. The sphere is far smaller than the wavelength, and a value for a range is a mean over photon energy. The dip is the lowest clear local minimum from 390 to 750 nm, and its place is only rough.", "The lowest plasmon is taken as the first energy at which ε₁ rises through zero with an ε₂ under 2, or under 5 if that zero is sharp. The strongest peak of energy loss can lie far higher. Over 8 eV ε₁ often grazes zero, so the plasmon can be many eV wide, and another zero could have counted. Its energy hasn't been tested against measurement."], "values": {"unscreened_plasma_energy_of_free_electrons_eV": 5.28, "least_unscreened_plasma_energy_over_polarisations_eV": 4.04, "polarisation_of_plasmon_and_onset": "along c", "lowest_plasmon_eV": 13.22, "interband_onset_eV": null, "reflectance_percent": {"450 nm": 41, "550 nm": 63, "633 nm": 68, "650 nm": 67}, "permittivity_at_633_nm": {"ε1": 0.41, "ε2": 31}, "dip_in_reflectance": {"wavelength_nm": 420, "reflectance_percent": 38}, "interband_ε2": {"0.5 eV": 8.7, "0.75 eV": 7.2, "1 eV": 2.7, "1.25 eV": 1.4, "1.5 eV": 8.6, "2 eV": 29, "3 eV": 11, "5 eV": 4.6}, "colour_CIELAB": {"L*": 83, "a*": -2, "b*": 20, "C*": 20}, "sunlight_absorbed_by_an_opaque_piece_percent": 40, "daylight_through_a_10_nm_film_percent": 23, "width_of_hyperbolic_range_eV": 0.62, "absorption_of_a_small_sphere_in_water_um2_per_um3": {"400 to 700 nm": 24, "700 to 1350 nm": 3.7}, "mean_interband_ε2_from_800_to_2500_nm": 4.8}, "structure": {"cell": {"a": 4.402, "c": 4.073}, "sites": [["Ca", "1a", 0, 0, 0], ["Ga", "1d", "1/3", "2/3", 0.5], ["Al", "1f", "2/3", "1/3", 0.5]], "relaxed_in": "r²SCAN", "starting_structure": "a calculated one from the Alexandria database"}, "ground_state": {"method": "r²SCAN", "program": "dft", "energy_above_hull_meV_per_atom": 41, "magnetic_order": "none"}, "notes_on_the_results": {"notes": ["The free electrons' plasma energy is 5.28 eV (4.0 across c and 7.1 along c). The plasmon is given for light polarised along c, where the crystal conducts best. That polarisation's ε₁ first rises through zero at 2.81 eV, but with an ε₂ of 4.8 that is too damped to count as a plasmon. With such a loss a zero counts only if its width is under a fifth of its energy, and this one's width is 2.38 eV. The lowest zero that is sharp, or has little loss, is the plasmon at 13.22 eV.", "Up to 8 eV, the mean ε₂ of the transitions between bands has local peaks of 31 at 1.9 eV and 14 at 3.3 eV. For light polarised along c, the ε₂ of the transitions between bands is already over 1 at 0.3 eV, the lowest energy that is looked at, so no onset is given. But it falls under 1 higher up. Counting only energies below 5 eV, it stays there longest from 0.86 eV, and that stretch ends at 1.35 eV. A clear window, in which it stays under 1 just above the plasmon, is looked for only where the plasmon lies under 5 eV.", "At 633 nm, by axis, ε is 4.4 + 45i across c and −7.6 + 4.1i along c. Depending on the polarisation, it reflects 64% across c and 74% along c, a contrast of 9 points by the unrounded values.", "Between 0.5 and 5 eV, a small sphere of it in water absorbs with its most prominent peak at 2.44 eV, where its cross-section for each volume is 31 μm² per μm³ and ε is −2.2 + 3.8i for the polarisation that absorbs most. By 5 eV that cross-section has risen further, to 83. The sphere's plasmon needs ε₁ near −3.5 and a small ε₂.", "From 1.07 eV to 1.69 eV the crystal is hyperbolic: ε₁ is negative for one polarisation and positive for another, and in both larger in size than ε₂. The loss matters least at 1.28 eV, where ε is 16 + 2.8i across c and −24 + 3.0i along c. Its lower end is set by the positive ε₁, and just beyond it ε is 3.8 + 4.2i across c. Its upper end is set by the positive ε₁, and just beyond it ε is 30 + 32i across c.", "The remaining notes are on the crystal's structure and ground state.", "Another structure of this formula, one from Alexandria in space group Pnma, lies 40 meV per atom below the crystal."]}, "run_times": {"this_property": ["r²SCAN single point with independent-particle optics (3 atoms, 1,100 k-points, 39 bands, k·p interpolation between the k-points): 27 s on 4 vCPUs (Intel Xeon)."]}}